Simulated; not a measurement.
{"formula": "Mg6Ir2Cu", "space_group": "P-3m1", "property": "Mössbauer parameters", "of": {"nucleus": "193Ir"}, "method": {"name": "r²SCAN", "program": "dft", "known_error": "These runs use's own PAW data, which differ from the ground state's."}, "notes": ["Spin–orbit coupling is left out, which can move the gradients at and beside Ir. In our tests it moved some heavy elements' by next to nothing, and Bi's in Bi₂Se₃ by over half."], "structure": {"cell": {"a": 4.517, "c": 8.375}, "sites": [["Mg", "2c", 0, 0, 0.2989], ["Mg", "2d", "1/3", "2/3", 0.0924], ["Mg", "2d", "1/3", "2/3", 0.4337], ["Ir", "2d", "1/3", "2/3", 0.7604], ["Cu", "1a", 0, 0, 0]], "relaxed_in": "r²SCAN", "starting_structure": "a calculated one from the Alexandria database"}, "values": {"sites": {"Ir": {"isomer_shift_mm_per_s": 0.69, "quadrupole_splitting_mm_per_s": -0.53, "Vzz_1e21_V_per_m2": -3.47, "asymmetry": 0, "Vzz_axis": "along c (towards a neighbouring Mg)"}}}, "ground_state": {"method": "r²SCAN", "program": "dft", "energy_above_hull_meV_per_atom": 61, "magnetic_order": "none"}, "notes_on_the_results": {"notes": ["The parameters are for atoms at rest. Velocities are for the γ ray of 73 keV. The splitting has the sign of eQVzz, for the ground level's tabulated quadrupole moment Q of +751 mb (Stone, IAEA, INDC(NDS)-0833, 2021).", "By Löwdin's projections in the DFT code, Ir's d orbitals hold 8.78 electrons, and dxy + dx²−y² − (dxz + dyz)/2 − dz² is +0.04, with z along the axis of Vzz. These counts move charge from anions to cations, so they compare only between sites with like neighbours, and to about 0.03 electron. A positive imbalance makes Vzz more positive, but uneven p orbitals, which aren't counted, often outweigh it.", "The isomer shift is against Ir metal, from the density at the nucleus by a straight line that is fitted to the measured shifts of 7 sites. So few sites make the known error itself unsure, and five of them are complex ions, which we calculated in salts of our own choice."]}, "run_times": {"this_property": ["r²SCAN single point with electric field gradients (9 atoms, 3,087 k-points): 1.9 min on 4 vCPUs (Intel Xeon).", "r²SCAN single point with electric field gradients on a coarser k-mesh as a check (9 atoms, 1,536 k-points): 39 s on 4 vCPUs (Intel Xeon).", "r²SCAN single point (9 atoms, 726 k-points): 10 s on 4 vCPUs (AMD EPYC).", "Together these used 11 vCPU-minutes."]}}